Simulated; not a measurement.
{"formula": "K2ThTe3O12", "space_group": "Pnma", "property": "Bader charges", "method": {"name": "r²SCAN, with Bader's analysis of the density", "program": "our DFT code", "known_error": "In our tests on over 100 crystals, our DFT code's and VASP's mean charges of an element differed by 0.01 e in the median, and by about 0.3 e at most, in perchlorates, where our DFT code's match a calculation with all the electrons."}, "notes": ["Sites are numbered by element in the order of the structure's list, and are given only where an element's atoms differ by 0.05 e or more.", "A Bader charge is not an oxidation state: in a salt it's usually smaller, and in an alloy it also counts how the atoms share the space.", "Our own script averages the atoms' charges, and gives any maximum of the density on a bond between two like atoms of a non-metal or metalloid to those atoms.", "The values leave out spin–orbit coupling.", "The remaining notes are on the crystal's structure and ground state.", "The gap in r²SCAN is typically 20 to 30% too narrow, by our tests."], "values": {"mean_charges_e": {"K": 0.9, "Th": 2.85, "Te": 3.45, "O": -1.25}, "charges_of_unlike_sites_e": {"O1": -1.21, "O2": -1.28, "O3": -1.26, "O4": -1.24, "O5": -1.24, "O6": -1.24, "O7": -1.28, "O8": -1.25}, "mean_basin_volumes_Å3": {"K": 20.4, "Th": 16.7, "Te": 8.6, "O": 14.9}}, "structure": {"cell": {"a": 11.541, "b": 7.353, "c": 12.456}, "sites": [["K", "4c", 0.0466, 0.25, 0.0802], ["K", "4c", 0.4393, 0.25, 0.1069], ["Th", "4c", 0.4884, 0.25, 0.7363], ["Te", "4c", 0.1989, 0.25, 0.5764], ["Te", "8d", 0.2446, 0.5031, 0.8313], ["O", "4c", 0.0373, 0.25, 0.5789], ["O", "4c", 0.3014, 0.25, 0.8485], ["O", "4c", 0.3078, 0.25, 0.3033], ["O", "4c", 0.3583, 0.25, 0.5925], ["O", "8d", 0.0975, 0.0539, 0.8836], ["O", "8d", 0.1094, 0.0351, 0.2692], ["O", "8d", 0.1735, 0.0642, 0.6915], ["O", "8d", 0.1953, 0.0526, 0.4737]], "relaxed_in": "r²SCAN", "starting_structure": "a measured one from the Crystallography Open Database"}, "ground_state": {"method": "r²SCAN", "program": "our DFT code", "energy_above_hull_meV_per_atom": 0, "magnetic_order": "none"}, "run_times": {"this_property": ["Our DFT code, r²SCAN single point with Bader charges (72 atoms, 54 k-points): 89 s on 16 vCPUs (Intel Xeon)."]}}